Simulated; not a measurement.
{"material": "Pb(111) on WO₂(111) (tugarinovite structure)", "family": "metal films on metallic oxides", "design": {"metal": "Pb(111)", "substrate": "WO2(111)"}, "interface": "Pb(111) on WO₂(111) (tugarinovite structure)", "metal_structure": "fcc", "model": "A clean film on a clean face, at 0 K. It is strained to a common cell with at least six of its atoms to a layer, and never to a smaller one or a multiple of that, even where the two lattices match, so it usually meets the face at many different sites. The work of adhesion is the work to part them, or twice the metal's surface energy if that is less. The contact angle follows from it by the Young–Dupré equation.", "method": "r²SCAN+rVV10 with PAW at 450 eV, in the DFT code. The learned potential PET-MAD searched for the face's reconstruction and the film's placing, and DFT relaxed the lowest that it found, with the ceramic's lower half held and the film's outer layers rigid. There is no dipole correction. Each material's crystal and surface energy, and an insulator's band edges, were calculated once beforehand, and aren't among this design's timed runs.", "check_against_measurements": {"summary": "No measurement of wetting was found for these crystals, so the values are unchecked. On insulating oxides and halides, the same method's changes were 0.73 J/m² off, against 0.84 for predicting none.", "properties": {}}, "known_limit": "There is no Hubbard U, and no spin unless the metal is a magnet, so the oxide's metal ions at the cut face may be poorly described.", "work_of_adhesion_J_per_m2": 0.79, "work_to_part_J_per_m2": 0.79, "work_to_part_before_sides_relax_J_per_m2": 1.13, "work_to_part_by_PET_MAD_J_per_m2": 0.6, "given_back_as_sides_relax_J_per_m2": {"film": 0.18, "ceramic": 0.17}, "contact_angle_degrees": 47, "metal_surface_energy_J_per_m2": 0.47, "ceramic_surface_energy_mean_of_both_faces_J_per_m2": 2.12, "first_layer_above_highest_ceramic_atom_angstrom": 2.2, "first_layer_to_nearest_ceramic_atom": {"Pb–O": {"least_angstrom": 2.52, "mean_angstrom": 2.85, "film_atoms": 10, "film_atoms_near_the_least": 5, "near_means_within_angstrom": 0.35}, "Pb–W": {"least_angstrom": 3.09, "mean_angstrom": 3.33, "film_atoms": 10, "film_atoms_near_the_least": 7, "near_means_within_angstrom": 0.35}}, "in_the_top_angstrom_of_a_cell_of_the_bare_face": "4 O and 4 W", "area_angstrom2": 109.7, "film_principal_strains": [0.0578, -0.0243], "angle_as_laid_between_film_shortest_in_plane_bond_and_face_shortest_repeat_degrees": 0.0, "k_mesh": [4, 2, 1], "crystals": ["WO₂ is indexed in P21/c, with a = 5.550 Å, b = 4.898 Å, c = 5.660 Å, β = 120.7°, as DFT relaxed it. It started from the Crystallography Open Database's entry 1548686, which PET-MAD relaxed first."], "structure_relaxed_by_PET_MAD": {"cell_angstrom": [[4.809, -5.628, 0.0], [9.87, 11.256, 0.0], [0.0, 0.0, 30.561]], "elements": ["O", "O", "O", "O", "O", "O", "O", "O", "W", "W", "W", "W", "W", "W", "W", "W", "O", "O", "O", "O", "O", "O", "O", "O", "O", "O", "O", "O", "O", "O", "O", "O", "W", "W", "W", "W", "W", "W", "W", "W", "O", "O", "O", "O", "O", "O", "O", "O", "O", "O", "O", "O", "O", "O", "O", "O", "W", "W", "W", "W", "W", "W", "W", "W", "O", "O", "O", "O", "O", "O", "O", "O", "O", "O", "O", "O", "O", "O", "O", "O", "W", "W", "W", "W", "W", "W", "W", "W", "O", "O", "O", "O", "O", "O", "O", "O", "Pb", "Pb", "Pb", "Pb", "Pb", "Pb", "Pb", "Pb", "Pb", "Pb", "Pb", "Pb", "Pb", "Pb", "Pb", "Pb", "Pb", "Pb", "Pb", "Pb", "Pb", "Pb", "Pb", "Pb", "Pb", "Pb", "Pb", "Pb", "Pb", "Pb", "Pb", "Pb", "Pb", "Pb", "Pb", "Pb", "Pb", "Pb", "Pb", "Pb"], "positions_angstrom": [[8.43, -0.699, 5.549], [13.365, 4.929, 5.549], [3.389, -3.56, 5.564], [8.324, 2.068, 5.564], [3.521, 2.127, 5.54], [8.456, 7.755, 5.54], [3.635, -0.738, 5.5], [8.57, 4.89, 5.5], [7.28, 0.528, 6.347], [12.216, 6.156, 6.347], [4.581, -2.33, 6.296], [9.516, 3.298, 6.296], [4.653, 3.402, 6.317], [9.588, 9.03, 6.317], [2.529, 0.549, 6.277], [7.464, 6.177, 6.277], [5.902, 1.89, 6.783], [10.837, 7.518, 6.783], [6.012, -0.975, 6.818], [10.948, 4.653, 6.818], [1.217, -0.932, 6.73], [6.152, 4.696, 6.73], [5.84, -3.805, 6.776], [10.775, 1.823, 6.776], [3.616, -1.861, 7.881], [8.551, 3.767, 7.881], [3.498, 0.993, 7.881], [8.433, 6.621, 7.881], [8.269, 0.96, 7.936], [13.204, 6.588, 7.936], [3.657, 3.821, 7.915], [8.592, 9.449, 7.915], [2.306, -0.548, 8.442], [7.242, 5.08, 8.442], [4.844, 2.312, 8.478], [9.779, 7.94, 8.478], [4.74, -3.424, 8.479], [9.675, 2.204, 8.479], [7.073, -0.562, 8.521], [12.008, 5.066, 8.521], [1.027, 0.608, 9.221], [5.963, 6.236, 9.221], [6.224, 3.53, 9.251], [11.159, 9.157, 9.251], [5.995, -2.226, 9.259], [10.931, 3.401, 9.259], [5.734, 0.668, 9.335], [10.669, 6.296, 9.335], [3.763, 2.28, 10.234], [8.705, 7.904, 10.239], [8.146, -0.581, 10.255], [13.078, 5.046, 10.26], [3.315, -0.57, 10.25], [8.248, 5.064, 10.265], [3.686, -3.403, 10.239], [8.637, 2.215, 10.251], [7.15, -2.211, 11.07], [12.092, 3.401, 11.063], [4.628, -5.05, 11.052], [9.572, 0.558, 11.056], [4.686, 0.639, 11.097], [9.629, 6.268, 11.112], [2.338, -2.201, 11.088], [7.293, 3.421, 11.098], [5.801, -0.922, 11.629], [10.739, 4.691, 11.618], [6.011, -3.767, 11.597], [10.969, 1.826, 11.587], [6.095, 1.9, 11.62], [11.02, 7.539, 11.619], [0.951, -0.951, 11.602], [5.894, 4.659, 11.618], [8.464, 0.947, 12.639], [13.406, 6.639, 12.635], [3.415, -1.788, 12.689], [8.363, 3.814, 12.74], [8.26, -1.848, 12.678], [13.178, 3.784, 12.71], [3.58, 1.015, 12.691], [8.553, 6.618, 12.809], [7.122, 2.308, 13.324], [12.057, 7.969, 13.337], [4.812, -0.449, 13.327], [9.805, 5.159, 13.326], [4.882, 5.097, 13.305], [9.782, 10.749, 13.28], [6.968, -3.31, 13.288], [11.914, 2.298, 13.282], [5.917, 3.565, 13.992], [10.805, 9.211, 13.962], [6.061, 0.774, 13.977], [11.079, 6.386, 13.976], [1.122, 0.766, 13.938], [6.05, 6.389, 13.961], [5.8, -2.033, 14.029], [10.739, 3.559, 13.978], [20.648, 6.313, 16.875], [15.571, 3.43, 16.732], [18.602, 3.018, 15.871], [18.094, 9.826, 15.904], [11.261, -1.605, 16.751], [14.208, -0.424, 16.351], [13.037, 5.46, 15.817], [17.674, 6.401, 15.879], [8.817, 1.877, 15.791], [12.643, 2.244, 16.218], [18.444, 7.197, 19.308], [13.784, 3.541, 19.447], [17.458, 3.842, 19.383], [20.85, 4.182, 19.301], [9.461, -0.573, 19.33], [12.856, 0.157, 19.309], [16.474, 0.504, 18.665], [15.282, 6.549, 18.156], [11.966, -3.348, 19.484], [10.475, 2.694, 18.552], [16.517, 8.227, 22.201], [12.088, 4.288, 22.201], [15.505, 4.851, 22.201], [18.921, 5.413, 22.201], [7.659, 0.348, 22.201], [11.076, 0.911, 22.201], [14.492, 1.474, 22.201], [17.909, 2.037, 22.201], [10.063, -2.466, 22.201], [13.48, -1.903, 22.201], [20.398, 6.726, 25.061], [15.969, 2.787, 25.061], [19.385, 3.35, 25.061], [17.994, 9.54, 25.061], [11.54, -1.153, 25.061], [14.956, -0.59, 25.061], [13.564, 5.601, 25.061], [16.981, 6.164, 25.061], [9.135, 1.661, 25.061], [12.552, 2.224, 25.061]]}, "structure_relaxed_by_DFT": {"cell_angstrom": [[4.809, -5.628, 0.0], [9.87, 11.256, 0.0], [0.0, 0.0, 30.561]], "elements": ["O", "O", "O", "O", "O", "O", "O", "O", "W", "W", "W", "W", "W", "W", "W", "W", "O", "O", "O", "O", "O", "O", "O", "O", "O", "O", "O", "O", "O", "O", "O", "O", "W", "W", "W", "W", "W", "W", "W", "W", "O", "O", "O", "O", "O", "O", "O", "O", "O", "O", "O", "O", "O", "O", "O", "O", "W", "W", "W", "W", "W", "W", "W", "W", "O", "O", "O", "O", "O", "O", "O", "O", "O", "O", "O", "O", "O", "O", "O", "O", "W", "W", "W", "W", "W", "W", "W", "W", "O", "O", "O", "O", "O", "O", "O", "O", "Pb", "Pb", "Pb", "Pb", "Pb", "Pb", "Pb", "Pb", "Pb", "Pb", "Pb", "Pb", "Pb", "Pb", "Pb", "Pb", "Pb", "Pb", "Pb", "Pb", "Pb", "Pb", "Pb", "Pb", "Pb", "Pb", "Pb", "Pb", "Pb", "Pb", "Pb", "Pb", "Pb", "Pb", "Pb", "Pb", "Pb", "Pb", "Pb", "Pb"], "positions_angstrom": [[8.43, -0.699, 5.549], [13.365, 4.929, 5.549], [3.389, -3.56, 5.564], [8.324, 2.068, 5.564], [3.521, 2.127, 5.54], [8.456, 7.755, 5.54], [3.635, -0.738, 5.5], [8.57, 4.89, 5.5], [7.28, 0.528, 6.347], [12.216, 6.156, 6.347], [4.581, -2.33, 6.296], [9.516, 3.298, 6.296], [4.653, 3.402, 6.317], [9.588, 9.03, 6.317], [2.529, 0.549, 6.277], [7.464, 6.177, 6.277], [5.902, 1.89, 6.783], [10.837, 7.518, 6.783], [6.012, -0.975, 6.818], [10.948, 4.653, 6.818], [1.217, -0.932, 6.73], [6.152, 4.696, 6.73], [5.84, -3.805, 6.776], [10.775, 1.823, 6.776], [3.616, -1.861, 7.881], [8.551, 3.767, 7.881], [3.498, 0.993, 7.881], [8.433, 6.621, 7.881], [8.269, 0.96, 7.936], [13.204, 6.588, 7.936], [3.657, 3.821, 7.915], [8.592, 9.449, 7.915], [2.306, -0.548, 8.442], [7.242, 5.08, 8.442], [4.844, 2.312, 8.478], [9.779, 7.94, 8.478], [4.74, -3.424, 8.479], [9.675, 2.204, 8.479], [7.073, -0.562, 8.521], [12.008, 5.066, 8.521], [1.027, 0.608, 9.221], [5.963, 6.236, 9.221], [6.224, 3.53, 9.251], [11.159, 9.157, 9.251], [5.995, -2.226, 9.259], [10.931, 3.401, 9.259], [5.734, 0.668, 9.335], [10.669, 6.296, 9.335], [3.758, 2.295, 10.256], [8.702, 7.915, 10.259], [8.14, -0.56, 10.275], [13.08, 5.064, 10.276], [3.314, -0.552, 10.263], [8.247, 5.078, 10.272], [3.685, -3.391, 10.248], [8.625, 2.24, 10.254], [7.137, -2.196, 11.073], [12.087, 3.415, 11.072], [4.641, -5.04, 11.047], [9.574, 0.587, 11.047], [4.683, 0.653, 11.092], [9.626, 6.268, 11.102], [2.334, -2.191, 11.076], [7.276, 3.437, 11.082], [5.792, -0.919, 11.64], [10.736, 4.69, 11.626], [6.004, -3.759, 11.608], [10.955, 1.85, 11.606], [6.092, 1.9, 11.628], [11.023, 7.529, 11.625], [0.955, -0.95, 11.61], [5.886, 4.673, 11.62], [8.491, 1.008, 12.647], [13.433, 6.656, 12.645], [3.392, -1.778, 12.7], [8.325, 3.847, 12.722], [8.226, -1.791, 12.701], [13.154, 3.832, 12.711], [3.6, 1.055, 12.706], [8.571, 6.663, 12.749], [7.128, 2.314, 13.298], [12.068, 7.944, 13.29], [4.791, -0.44, 13.301], [9.776, 5.149, 13.307], [4.854, 5.114, 13.271], [9.774, 10.749, 13.268], [6.983, -3.294, 13.274], [11.93, 2.297, 13.285], [5.863, 3.544, 13.952], [10.775, 9.162, 13.937], [6.09, 0.736, 13.955], [11.09, 6.335, 13.926], [1.164, 0.737, 13.924], [6.112, 6.338, 13.938], [5.742, -2.071, 13.992], [10.68, 3.505, 13.948], [20.608, 6.482, 16.651], [15.584, 3.342, 16.454], [18.756, 3.05, 15.932], [17.981, 9.742, 16.104], [11.355, -1.426, 16.355], [14.504, -0.425, 16.41], [13.056, 5.508, 15.926], [17.493, 6.218, 15.916], [8.88, 1.822, 15.831], [12.639, 2.182, 16.312], [18.371, 7.25, 19.074], [13.804, 3.537, 19.239], [17.375, 3.831, 19.206], [20.738, 4.276, 19.074], [9.446, -0.628, 19.076], [12.801, 0.186, 19.088], [16.518, 0.529, 18.908], [15.131, 6.585, 18.252], [11.861, -3.213, 19.286], [10.374, 2.718, 18.618], [16.453, 8.215, 21.911], [12.024, 4.275, 21.911], [15.441, 4.838, 21.911], [18.857, 5.401, 21.911], [7.595, 0.336, 21.911], [11.012, 0.898, 21.911], [14.428, 1.461, 21.911], [17.845, 2.024, 21.911], [9.999, -2.478, 21.911], [13.416, -1.916, 21.911], [20.334, 6.714, 24.771], [15.905, 2.774, 24.771], [19.321, 3.337, 24.771], [17.93, 9.528, 24.771], [11.476, -1.165, 24.771], [14.892, -0.602, 24.771], [13.5, 5.588, 24.771], [16.917, 6.151, 24.771], [9.071, 1.649, 24.771], [12.488, 2.212, 24.771]]}, "run_times": ["search of a film's placings with PET-MAD (136 atoms): 132 s on 16 vCPUs (AMD EPYC).", "r²SCAN+rVV10 relaxation of a slab, 5 runs (40 to 136 atoms): 42 to 468 s each on 16 vCPUs (AMD EPYC)."]}